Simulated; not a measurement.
{"formula": "AgIrS2", "space_group": "P6_3/mmc", "property": "effective masses", "method": {"name": "r²SCAN without spin–orbit coupling or phonons, as the bare bands' conductivity masses, averaged over each edge's carriers at 300 K", "program": "The DFT code and BoltzTraP2 26.3.1"}, "notes": ["A carrier's mass is the harmonic mean over directions.", "The distance to the next band is the least at one k-point, among the states within 0.1 eV of the edge.", "Coordinates of k are in the reciprocal axes of the conventional cell.", "The remaining notes are on the crystal's structure and ground state.", "r²SCAN puts Cu's and Ag's filled d levels too high, so such a compound's gap is typically 0.6 to 1.1 eV too narrow, and can close."], "caution": "Some of these results are doubtful; see the notes after them.", "values": {"electron_mass_mₑ": 0.35, "electron_masses_by_direction_mₑ": {"in the ab plane": 0.37, "along c": 0.31}, "electron_density_of_states_mass_mₑ": 1.2, "effective_density_of_conduction_states_at_300_K_per_cm3": 3.2e+19, "conduction_bottom_at": "near k = (0.3, 0, 0)", "distance_to_the_next_conduction_band_eV": 1.07, "hole_mass_mₑ": 0.79, "hole_masses_by_direction_mₑ": {"in the ab plane": 1.2, "along c": 0.48}, "hole_density_of_states_mass_mₑ": 3.3, "effective_density_of_valence_states_at_300_K_per_cm3": 1.5e+20, "valence_top_at": "near k = (0.18, 0, 0)", "distance_to_the_next_valence_band_eV": 0.17}, "structure": {"cell": {"a": 3.57, "c": 14.207}, "sites": [["Ag", "2c", "1/3", "2/3", 0.25], ["Ir", "2a", 0, 0, 0], ["S", "4f", "1/3", "2/3", 0.0825]], "relaxed_in": "r²SCAN", "starting_structure": "a calculated one from the Alexandria database"}, "ground_state": {"method": "r²SCAN", "program": "dft", "energy_above_hull_meV_per_atom": 0, "magnetic_order": "none"}, "notes_on_the_results": {"notes": ["The gap of these bands, 1.07 eV, is well under HSE06's with spin–orbit coupling, 1.84, so their edges may be other states than the real ones, or have other shapes."], "on_the_method": {"known_error": "These bands' gap is far from HSE06's, which our tests don't cover, and a light band's mass can then be off by a factor of two or more."}}, "run_times": {"this_property": ["r²SCAN single point with band energies, 2 runs (8 atoms, 98 k-points): 6 s (bands at 2 k-points) and 8 s (bands at 38 k-points) on 4 vCPUs (AMD EPYC).", "r²SCAN single point with band energies, 5 runs (8 atoms, 98 k-points): from 6 s (bands at 201 k-points) to 9 s (bands at 320 k-points) on 16 vCPUs (AMD EPYC), summing to 36 s.", "BoltzTraP2, band interpolation and Boltzmann transport (8 atoms, 3 bands, 647 irreducible k-points): 29 s on 4 vCPUs (Intel Xeon).", "Together these used 12 vCPU-minutes."]}}